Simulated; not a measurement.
{"formula": "ZrCoSb", "space_group": "F-43m", "property": "the elastic constants, and the bulk, shear and Young's moduli", "method": {"name": "small strains, starting from the crystal as relaxed in LDA", "program": "our DFT code", "run_in": "LDA", "as_run": ["Our DFT code strained the relaxed crystal, in LDA."], "in_general": "The cell is strained slightly along each independent direction, its atoms are relaxed, and the elastic constants are read from the stresses, in the ground state's own method and magnetic order. The moduli are Hill's means for a dense polycrystal at 0 K. They say how a perfect crystal gives at first, and nothing of when it yields or breaks. Our DFT code, VASP or ABINIT gives the forces and stresses, and our own scripts fit the constants to them. Outside our DFT code they also relax the atoms, and they correct VASP's stress for its cutoff."}, "notes": ["Our DFT code strained the relaxed crystal, in LDA."], "values": {"bulk_modulus_in_GPa": 160, "shear_modulus_in_GPa": 89, "Young's_modulus_in_GPa": 225}, "structure": {"cell": {"a": 5.974}, "sites": [["Zr", "4a", 0, 0, 0], ["Co", "4c", 0.25, 0.25, 0.25], ["Sb", "4b", 0.5, 0.5, 0.5]], "relaxed_in": "LDA", "starting_structure": "a calculated one from the Open Quantum Materials Database"}, "notes_on_the_results": {"notes": ["Elastic constants in GPa (atoms relaxed under strains of about 1%): C₁₁ = 311, C₁₂ = 83.8, C₄₄ = 75.7.", "A polycrystal, by Hill's mean: bulk modulus 160 GPa, shear modulus 89.1 GPa, Young's modulus 225 GPa, Poisson's ratio 0.26."]}, "run_times": {"this_calculation": ["Our DFT code, LDA relaxation in a fixed cell for the elastic constants, 2 runs (3 atoms, 7×7×7 k-mesh, 3 steps): 7 to 8 s each on 4 vCPUs (Intel Xeon)."]}}